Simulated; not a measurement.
{"material": "amorphous Nb₀.₉Nd₀.₁O₂.₄ on 4H-SiC", "family": "amorphous insulators on GaN and silicon carbide", "design": {"channel": "4H-SiC", "host": "Nb", "guest": "Nd", "share": 0.1, "nitrogen": 0}, "what": "one periodic stack of amorphous Nb₀.₉Nd₀.₁O₂.₄ and 4H-SiC(0001), with two interfaces", "formula": "Nb25Nd3C120H24O79Si120", "method": "Quenched from the melt with the learned potential PET-MAD, and partly relaxed in r²SCAN (our DFT code) with the channel's inner planes held. The barriers use this stack's line-up, HSE06 edges for the channel, and dielectric-dependent PBE0 edges for the vibrating glass. The channel is two mirrored halves, whose backs are capped with hydrogen and face each other across a gap.", "check_against_measurements": {"summary": "Barriers for holes were compared with 18 photoemission values from three groups, mostly of simple oxides on GaN. A change of insulator within one group's values was 0.63 eV off, against 1.03 eV for predicting no change, but among the metal oxides alone it was hardly better than predicting no change. Barriers for electrons failed the same check (1.6 eV off, no better than no change), and oxynitrides, the interface's own dipole and the other properties are unchecked.", "properties": {"barrier for holes": {"bar": "missed, with an error in a change of 0.63 eV, where 0.5 was allowed and predicting no change gives 1.03", "least_change_taken_as_resolved": "0.65 eV"}}, "failed": {"barrier for electrons": "an error in a change of 1.63 eV, against a bar of 0.50 and 1.60 for predicting no change"}}, "known_limit": "Against 12 measured cases on GaN and SiC, ten of this method's conduction edges were within about 0.8 eV, as often high as low. MgO's was about 3 eV too low, and that of an oxide of Al and Ti 1.5 eV too high. So a change in the barrier for electrons between insulators was no better than predicting none. Where our DFT code holds a lanthanide's 4f shell in the core, it uses pslibrary's PAW files with an added f projector. That projector was set by agreement with VASP, so a repeat in VASP isn't wholly independent.", "caveats": ["The learned potential treated Nd as La. DFT has Nd with its 4f shell in the core, so the edges leave out any 4f levels.", "By our own rule, a cell is partly crystallised if its cations' strongest Bragg peak is over half a perfect crystal's. Glassy ones have 0.15 to 0.4 of it, and some lie between.", "The hybrid's gaps of these glasses can miss those of real films by about 2 eV either way. Silica's is 9.9 eV against a measured 8.9 (Afanas'ev and Stesmans, 2000), and MgO's barriers on GaN are 2.3 eV for holes and 0.1 for electrons, against a measured 1.2 and 2.8 (Supardan and colleagues, 2019)."], "quench_ps": 13.8, "partly_crystallised": false, "strongest_bragg_peak_of_the_cations": 0.322, "barriers_ev": {"electrons": -0.287, "holes": 2.536}, "r2scan_gap_at_one_k_point_ev": 1.286, "largest_force_left_ev_angstrom": 0.633, "structure_from_learned_potential": {"lattice_angstrom": [[9.228, 5.328, 0.0], [-9.228, 5.328, 0.0], [0.0, 0.0, 48.491]], "sites_fractional": [["Si", 0.0004, 0.504, 0.5651], ["Si", 0.1656, 0.8351, 0.5656], ["Si", 0.9991, 0.0002, 0.5649], ["Si", 0.1661, 0.3356, 0.5651], ["Si", 0.3345, 0.67, 0.565], ["Si", 0.3348, 0.1725, 0.5656], ["Si", 0.4974, 0.5016, 0.565], ["Si", 0.6653, 0.8357, 0.5653], ["Si", 0.5039, 0.0067, 0.5668], ["Si", 0.6656, 0.3342, 0.5657], ["Si", 0.834, 0.6682, 0.5656], ["Si", 0.8371, 0.1711, 0.5655], ["C", 0.1679, 0.67, 0.5523], ["C", 0.3343, 0.0036, 0.5537], ["C", 0.1661, 0.168, 0.5524], ["C", 0.3318, 0.5015, 0.552], ["C", 0.5004, 0.8381, 0.5525], ["C", 0.5002, 0.3366, 0.5521], ["C", 0.6662, 0.6682, 0.5529], ["C", 0.8333, 0.0017, 0.5526], ["C", 0.6697, 0.1694, 0.5525], ["C", 0.8325, 0.5012, 0.5523], ["C", 1.0, 0.8355, 0.5522], ["C", 0.0013, 0.3373, 0.5524], ["Si", 0.1669, 0.6672, 0.5134], ["Si", 0.3336, 0.0006, 0.5139], ["Si", 0.1667, 0.1668, 0.5133], ["Si", 0.3328, 0.5, 0.5132], ["Si", 0.5001, 0.8346, 0.5135], ["Si", 0.5001, 0.3339, 0.5133], ["Si", 0.6665, 0.6667, 0.5136], ["Si", 0.833, 0.0001, 0.5134], ["Si", 0.6673, 0.1669, 0.5136], ["Si", 0.8329, 0.4999, 0.5135], ["Si", 1.0, 0.8337, 0.5133], ["Si", 0.0001, 0.3342, 0.5134], ["C", 0.1667, 0.5, 0.5003], ["C", 0.3333, 0.8333, 0.5003], ["C", 0.1667, 1.0, 0.5003], ["C", 0.3333, 0.3333, 0.5003], ["C", 0.5, 0.6667, 0.5003], ["C", 0.5, 0.1667, 0.5003], ["C", 0.6667, 0.5, 0.5003], ["C", 0.8333, 0.8333, 0.5003], ["C", 0.6667, 1.0, 0.5003], ["C", 0.8333, 0.3333, 0.5003], ["C", 0.0, 0.6667, 0.5003], ["C", 0.0, 0.1667, 0.5003], ["Si", 0.1667, 0.5, 0.4613], ["Si", 0.3333, 0.8333, 0.4613], ["Si", 0.1667, 1.0, 0.4613], ["Si", 0.3333, 0.3333, 0.4613], ["Si", 0.5, 0.6667, 0.4613], ["Si", 0.5, 0.1667, 0.4613], ["Si", 0.6667, 0.5, 0.4613], ["Si", 0.8333, 0.8333, 0.4613], ["Si", 0.6667, 1.0, 0.4613], ["Si", 0.8333, 0.3333, 0.4613], ["Si", 0.0, 0.6667, 0.4613], ["Si", 0.0, 0.1667, 0.4613], ["C", 0.1667, 0.6667, 0.4483], ["C", 0.3333, 0.0, 0.4483], ["C", 0.1667, 0.1667, 0.4483], ["C", 0.3333, 0.5, 0.4483], ["C", 0.5, 0.8333, 0.4483], ["C", 0.5, 0.3333, 0.4483], ["C", 0.6667, 0.6667, 0.4483], ["C", 0.8333, 0.0, 0.4483], ["C", 0.6667, 0.1667, 0.4483], ["C", 0.8333, 0.5, 0.4483], ["C", 0.0, 0.8333, 0.4483], ["C", 0.0, 0.3333, 0.4483], ["Si", 0.1667, 0.6667, 0.4094], ["Si", 0.3333, 0.0, 0.4094], ["Si", 0.1667, 0.1667, 0.4094], ["Si", 0.3333, 0.5, 0.4094], ["Si", 0.5, 0.8333, 0.4094], ["Si", 0.5, 0.3333, 0.4094], ["Si", 0.6667, 0.6667, 0.4094], ["Si", 0.8333, 0.0, 0.4094], ["Si", 0.6667, 0.1667, 0.4094], ["Si", 0.8333, 0.5, 0.4094], ["Si", 0.0, 0.8333, 0.4094], ["Si", 0.0, 0.3333, 0.4094], ["C", 1.0, 0.5, 0.3965], ["C", 0.1667, 0.8333, 0.3965], ["C", 0.0, 0.0, 0.3965], ["C", 0.1667, 0.3333, 0.3965], ["C", 0.3333, 0.6667, 0.3965], ["C", 0.3333, 0.1667, 0.3965], ["C", 0.5, 0.5, 0.3965], ["C", 0.6667, 0.8333, 0.3965], ["C", 0.5, 1.0, 0.3965], ["C", 0.6667, 0.3333, 0.3965], ["C", 0.8333, 0.6667, 0.3965], ["C", 0.8333, 0.1667, 0.3965], ["Si", 1.0, 0.5, 0.3574], ["Si", 0.1667, 0.8333, 0.3574], ["Si", 0.0, 0.0, 0.3574], ["Si", 0.1667, 0.3333, 0.3574], ["Si", 0.3333, 0.6667, 0.3574], ["Si", 0.3333, 0.1667, 0.3574], ["Si", 0.5, 0.5, 0.3574], ["Si", 0.6667, 0.8333, 0.3574], ["Si", 0.5, 1.0, 0.3574], ["Si", 0.6667, 0.3333, 0.3574], ["Si", 0.8333, 0.6667, 0.3574], ["Si", 0.8333, 0.1667, 0.3574], ["C", 0.1667, 0.6667, 0.3444], ["C", 0.3333, 0.0, 0.3444], ["C", 0.1667, 0.1667, 0.3444], ["C", 0.3333, 0.5, 0.3444], ["C", 0.5, 0.8333, 0.3444], ["C", 0.5, 0.3333, 0.3444], ["C", 0.6667, 0.6667, 0.3444], ["C", 0.8333, 0.0, 0.3444], ["C", 0.6667, 0.1667, 0.3444], ["C", 0.8333, 0.5, 0.3444], ["C", 0.0, 0.8333, 0.3444], ["C", 0.0, 0.3333, 0.3444], ["H", 0.1667, 0.6667, 0.3224], ["H", 0.3333, 0.0, 0.3224], ["H", 0.1667, 0.1667, 0.3224], ["H", 0.3333, 0.5, 0.3224], ["H", 0.5, 0.8333, 0.3224], ["H", 0.5, 0.3333, 0.3224], ["H", 0.6667, 0.6667, 0.3224], ["H", 0.8333, 0.0, 0.3224], ["H", 0.6667, 0.1667, 0.3224], ["H", 0.8333, 0.5, 0.3224], ["H", 0.0, 0.8333, 0.3224], ["H", 0.0, 0.3333, 0.3224], ["Si", 0.9983, 0.499, 0.9995], ["Si", 0.1685, 0.8371, 0.9999], ["Si", 0.9985, 0.9966, 0.0006], ["Si", 0.1661, 0.3348, 1.0], ["Si", 0.3343, 0.6669, 0.9995], ["Si", 0.3369, 0.1664, 0.9999], ["Si", 0.4978, 0.5005, 0.0006], ["Si", 0.664, 0.8359, 0.9992], ["Si", 0.4992, 0.0, 0.9996], ["Si", 0.6698, 0.3382, 0.9998], ["Si", 0.8361, 0.6674, 0.0009], ["Si", 0.8374, 0.1687, 0.9997], ["C", 0.1667, 0.6674, 0.0118], ["C", 0.335, 0.0009, 0.0135], ["C", 0.1676, 0.1672, 0.0119], ["C", 0.3316, 0.5, 0.0135], ["C", 0.4988, 0.8342, 0.0131], ["C", 0.5013, 0.3347, 0.0128], ["C", 0.6673, 0.6689, 0.012], ["C", 0.8326, 0.0001, 0.0127], ["C", 0.6679, 0.1679, 0.0117], ["C", 0.8347, 0.5012, 0.0138], ["C", 0.0011, 0.8331, 0.014], ["C", 0.001, 0.3346, 0.0133], ["Si", 0.1666, 0.6668, 0.0513], ["Si", 0.3336, 0.9999, 0.052], ["Si", 0.167, 0.1669, 0.0515], ["Si", 0.3327, 0.5, 0.052], ["Si", 0.4996, 0.8335, 0.0518], ["Si", 0.5003, 0.3335, 0.0518], ["Si", 0.6668, 0.6673, 0.0515], ["Si", 0.8329, 0.9999, 0.0517], ["Si", 0.6669, 0.1668, 0.0513], ["Si", 0.8337, 0.5002, 0.0521], ["Si", 0.0003, 0.8331, 0.0522], ["Si", 0.0003, 0.3337, 0.0519], ["C", 0.1667, 0.5, 0.0648], ["C", 0.3333, 0.8333, 0.0648], ["C", 0.1667, 1.0, 0.0648], ["C", 0.3333, 0.3333, 0.0648], ["C", 0.5, 0.6667, 0.0648], ["C", 0.5, 0.1667, 0.0648], ["C", 0.6667, 0.5, 0.0648], ["C", 0.8333, 0.8333, 0.0648], ["C", 0.6667, 1.0, 0.0648], ["C", 0.8333, 0.3333, 0.0648], ["C", 0.0, 0.6667, 0.0648], ["C", 0.0, 0.1667, 0.0648], ["Si", 0.1667, 0.5, 0.1038], ["Si", 0.3333, 0.8333, 0.1038], ["Si", 0.1667, 1.0, 0.1038], ["Si", 0.3333, 0.3333, 0.1038], ["Si", 0.5, 0.6667, 0.1038], ["Si", 0.5, 0.1667, 0.1038], ["Si", 0.6667, 0.5, 0.1038], ["Si", 0.8333, 0.8333, 0.1038], ["Si", 0.6667, 1.0, 0.1038], ["Si", 0.8333, 0.3333, 0.1038], ["Si", 0.0, 0.6667, 0.1038], ["Si", 0.0, 0.1667, 0.1038], ["C", 0.1667, 0.6667, 0.1169], ["C", 0.3333, 0.0, 0.1169], ["C", 0.1667, 0.1667, 0.1169], ["C", 0.3333, 0.5, 0.1169], ["C", 0.5, 0.8333, 0.1169], ["C", 0.5, 0.3333, 0.1169], ["C", 0.6667, 0.6667, 0.1169], ["C", 0.8333, 0.0, 0.1169], ["C", 0.6667, 0.1667, 0.1169], ["C", 0.8333, 0.5, 0.1169], ["C", 0.0, 0.8333, 0.1169], ["C", 0.0, 0.3333, 0.1169], ["Si", 0.1667, 0.6667, 0.1558], ["Si", 0.3333, 0.0, 0.1558], ["Si", 0.1667, 0.1667, 0.1558], ["Si", 0.3333, 0.5, 0.1558], ["Si", 0.5, 0.8333, 0.1558], ["Si", 0.5, 0.3333, 0.1558], ["Si", 0.6667, 0.6667, 0.1558], ["Si", 0.8333, 0.0, 0.1558], ["Si", 0.6667, 0.1667, 0.1558], ["Si", 0.8333, 0.5, 0.1558], ["Si", 0.0, 0.8333, 0.1558], ["Si", 0.0, 0.3333, 0.1558], ["C", 1.0, 0.5, 0.1686], ["C", 0.1667, 0.8333, 0.1686], ["C", 0.0, 0.0, 0.1686], ["C", 0.1667, 0.3333, 0.1686], ["C", 0.3333, 0.6667, 0.1686], ["C", 0.3333, 0.1667, 0.1686], ["C", 0.5, 0.5, 0.1686], ["C", 0.6667, 0.8333, 0.1686], ["C", 0.5, 1.0, 0.1686], ["C", 0.6667, 0.3333, 0.1686], ["C", 0.8333, 0.6667, 0.1686], ["C", 0.8333, 0.1667, 0.1686], ["Si", 1.0, 0.5, 0.2077], ["Si", 0.1667, 0.8333, 0.2077], ["Si", 0.0, 0.0, 0.2077], ["Si", 0.1667, 0.3333, 0.2077], ["Si", 0.3333, 0.6667, 0.2077], ["Si", 0.3333, 0.1667, 0.2077], ["Si", 0.5, 0.5, 0.2077], ["Si", 0.6667, 0.8333, 0.2077], ["Si", 0.5, 1.0, 0.2077], ["Si", 0.6667, 0.3333, 0.2077], ["Si", 0.8333, 0.6667, 0.2077], ["Si", 0.8333, 0.1667, 0.2077], ["C", 0.1667, 0.6667, 0.2207], ["C", 0.3333, 0.0, 0.2207], ["C", 0.1667, 0.1667, 0.2207], ["C", 0.3333, 0.5, 0.2207], ["C", 0.5, 0.8333, 0.2207], ["C", 0.5, 0.3333, 0.2207], ["C", 0.6667, 0.6667, 0.2207], ["C", 0.8333, 0.0, 0.2207], ["C", 0.6667, 0.1667, 0.2207], ["C", 0.8333, 0.5, 0.2207], ["C", 0.0, 0.8333, 0.2207], ["C", 0.0, 0.3333, 0.2207], ["H", 0.1667, 0.6667, 0.2428], ["H", 0.3333, 0.0, 0.2428], ["H", 0.1667, 0.1667, 0.2428], ["H", 0.3333, 0.5, 0.2428], ["H", 0.5, 0.8333, 0.2428], ["H", 0.5, 0.3333, 0.2428], ["H", 0.6667, 0.6667, 0.2428], ["H", 0.8333, 0.0, 0.2428], ["H", 0.6667, 0.1667, 0.2428], ["H", 0.8333, 0.5, 0.2428], ["H", 0.0, 0.8333, 0.2428], ["H", 0.0, 0.3333, 0.2428], ["O", 0.4985, 0.1879, 0.7094], ["O", 0.1688, 0.9875, 0.922], ["O", 0.6789, 0.1813, 0.6544], ["Nb", 0.0024, 0.666, 0.6222], ["O", 0.9523, 0.1715, 0.7142], ["O", 0.8506, 0.6726, 0.5989], ["O", 0.1462, 0.6708, 0.6472], ["O", 0.171, 0.8562, 0.9664], ["O", 0.5905, 0.187, 0.7721], ["O", 0.6746, 0.0253, 0.6978], ["O", 0.6746, 0.3764, 0.868], ["Nb", 0.999, 0.1511, 0.6223], ["O", 0.4786, 0.8121, 0.65], ["O", 0.4437, 0.39, 0.7899], ["Nb", 0.1309, 0.7748, 0.8558], ["O", 0.8605, 0.3491, 0.9201], ["Nb", 0.7492, 0.5889, 0.6573], ["Nb", 0.8236, 0.4087, 0.8424], ["O", 0.3435, 0.1958, 0.5995], ["O", 0.7867, 0.2194, 0.8573], ["O", 0.9318, 0.749, 0.6534], ["O", 0.2432, 0.1011, 0.8039], ["Nb", 0.9848, 0.2852, 0.9356], ["O", 0.6394, 0.9663, 0.9119], ["O", 0.8857, 0.0955, 0.6537], ["Nb", 0.5026, 0.7066, 0.6244], ["O", 0.1625, 0.3231, 0.5992], ["O", 0.4446, 0.4335, 0.8692], ["O", 0.6861, 0.514, 0.6935], ["Nb", 0.3432, 0.4919, 0.9401], ["O", 0.9819, 0.4839, 0.966], ["O", 0.9778, 0.9606, 0.7481], ["Nb", 0.9539, 0.2194, 0.8299], ["O", 0.679, 0.4937, 0.9178], ["O", 0.3508, 0.1577, 0.9665], ["Nd", 0.4378, 0.9448, 0.6843], ["O", 0.3626, 0.8779, 0.9222], ["O", 0.8273, 0.2872, 0.8054], ["Nb", 0.2337, 0.265, 0.7939], ["O", 0.6705, 0.4383, 0.752], ["Nb", 0.3506, 0.0359, 0.9364], ["O", 0.0538, 0.899, 0.8698], ["O", 0.8774, 0.86, 0.9168], ["O", 0.4505, 0.6629, 0.918], ["O", 0.3876, 0.0441, 0.6484], ["O", 0.1452, 0.8195, 0.5992], ["Nb", 0.3635, 0.0265, 0.8202], ["O", 0.5194, 0.22, 0.8206], ["O", 0.8647, 0.1768, 0.5992], ["O", 0.3494, 0.6745, 0.5985], ["O", 0.2459, 0.6996, 0.8674], ["O", 0.8215, 0.4887, 0.6395], ["Nb", 0.8308, 0.4888, 0.9391], ["O", 0.6871, 0.3611, 0.9665], ["O", 0.9895, 0.973, 0.9675], ["Nb", 0.5322, 0.3689, 0.8931], ["O", 0.7662, 0.0531, 0.7624], ["O", 0.0048, 0.5198, 0.5987], ["O", 0.76, 0.0369, 0.8226], ["O", 0.3389, 0.5094, 0.6442], ["Nb", 0.2039, 0.5533, 0.6654], ["Nb", 0.5159, 0.8465, 0.9373], ["Nb", 0.8364, 0.1813, 0.6854], ["O", 0.1756, 0.8258, 0.8196], ["O", 0.1817, 0.2689, 0.757], ["O", 0.3572, 0.9906, 0.857], ["O", 0.1766, 0.2124, 0.6435], ["O", 0.7506, 0.4826, 0.8125], ["O", 0.3451, 0.6637, 0.9658], ["Nb", 0.3539, 0.3403, 0.6262], ["O", 0.1636, 0.3444, 0.9656], ["Nb", 0.6037, 0.3617, 0.7883], ["O", 0.4788, 0.5009, 0.5989], ["Nb", 0.5493, 0.1733, 0.6289], ["O", 0.505, 0.3385, 0.6444], ["O", 0.6466, 0.8444, 0.9658], ["Nb", 0.6851, 0.0977, 0.7911], ["O", 0.202, 0.3572, 0.8237], ["O", 0.3743, 0.3697, 0.9193], ["O", 0.8606, 0.1783, 0.9662], ["O", 0.0241, 0.1592, 0.8601], ["Nb", 0.6577, 0.3558, 0.7161], ["Nb", 0.9989, 0.8393, 0.9412], ["O", 0.6512, 0.319, 0.5987], ["O", 0.5162, 0.0267, 0.6003], ["Nb", 0.9443, 0.9811, 0.884], ["O", 0.4922, 0.9586, 0.8083], ["O", 0.9787, 0.6654, 0.9239], ["O", 0.771, 0.8979, 0.8688], ["O", 0.971, 0.1431, 0.9133], ["O", 0.8092, 0.3281, 0.7069], ["O", 0.9943, 0.0062, 0.5996], ["O", 0.9476, 0.6033, 0.8557], ["O", 0.0379, 0.3827, 0.6718], ["O", 0.2843, 0.6655, 0.6951], ["O", 0.0046, 0.159, 0.7951], ["Nd", 0.6051, 0.9866, 0.8641], ["Nd", 0.2437, 0.4768, 0.8691], ["O", 0.4782, 0.4976, 0.9674], ["O", 0.6295, 0.6559, 0.6442], ["O", 0.4636, 0.1753, 0.9094], ["O", 0.4886, 0.992, 0.9655], ["O", 0.1609, 0.4409, 0.9182], ["Nb", 0.9746, 0.1175, 0.751], ["O", 0.6527, 0.83, 0.599], ["O", 0.8528, 0.6676, 0.967], ["O", 0.019, 0.4171, 0.8429]]}, "structure_after_r2scan": {"lattice_angstrom": [[9.228, 5.328, 0.0], [-9.228, 5.328, 0.0], [0.0, 0.0, 48.491]], "sites_fractional": [["Si", 0.999, 0.5004, 0.5648], ["Si", 0.1638, 0.8303, 0.5661], ["Si", 0.9992, 0.9979, 0.5643], ["Si", 0.1659, 0.3333, 0.5647], ["Si", 0.3352, 0.6671, 0.5653], ["Si", 0.3343, 0.1699, 0.5651], ["Si", 0.497, 0.4984, 0.5647], ["Si", 0.6658, 0.8323, 0.5649], ["Si", 0.5049, 0.0039, 0.5668], ["Si", 0.6646, 0.3307, 0.5652], ["Si", 0.8326, 0.6644, 0.565], ["Si", 0.8369, 0.1682, 0.5651], ["C", 0.1681, 0.6671, 0.5526], ["C", 0.3335, 0.0001, 0.5544], ["C", 0.166, 0.1658, 0.5522], ["C", 0.3317, 0.4992, 0.5519], ["C", 0.5007, 0.8357, 0.5526], ["C", 0.4998, 0.334, 0.5518], ["C", 0.6657, 0.6653, 0.5526], ["C", 0.833, 0.9991, 0.5524], ["C", 0.6696, 0.1667, 0.5523], ["C", 0.8314, 0.4981, 0.552], ["C", 0.9995, 0.8326, 0.5522], ["C", 0.001, 0.3347, 0.5522], ["Si", 0.1671, 0.6669, 0.5136], ["Si", 0.3333, 0.9997, 0.5141], ["Si", 0.1667, 0.1665, 0.5132], ["Si", 0.3326, 0.4996, 0.5132], ["Si", 0.5001, 0.8342, 0.5136], ["Si", 0.5, 0.3337, 0.5132], ["Si", 0.6664, 0.666, 0.5134], ["Si", 0.8329, 0.9997, 0.5133], ["Si", 0.6674, 0.1665, 0.5135], ["Si", 0.8326, 0.4993, 0.5133], ["Si", 1.0, 0.8332, 0.5133], ["Si", 0.0001, 0.3338, 0.5133], ["C", 0.1667, 0.5, 0.5003], ["C", 0.3333, 0.8333, 0.5003], ["C", 0.1667, 1.0, 0.5003], ["C", 0.3333, 0.3333, 0.5003], ["C", 0.5, 0.6667, 0.5003], ["C", 0.5, 0.1667, 0.5003], ["C", 0.6667, 0.5, 0.5003], ["C", 0.8333, 0.8333, 0.5003], ["C", 0.6667, 1.0, 0.5003], ["C", 0.8333, 0.3333, 0.5003], ["C", 0.0, 0.6667, 0.5003], ["C", 0.0, 0.1667, 0.5003], ["Si", 0.1667, 0.5, 0.4613], ["Si", 0.3333, 0.8333, 0.4613], ["Si", 0.1667, 1.0, 0.4613], ["Si", 0.3333, 0.3333, 0.4613], ["Si", 0.5, 0.6667, 0.4613], ["Si", 0.5, 0.1667, 0.4613], ["Si", 0.6667, 0.5, 0.4613], ["Si", 0.8333, 0.8333, 0.4613], ["Si", 0.6667, 1.0, 0.4613], ["Si", 0.8333, 0.3333, 0.4613], ["Si", 0.0, 0.6667, 0.4613], ["Si", 0.0, 0.1667, 0.4613], ["C", 0.1667, 0.6667, 0.4483], ["C", 0.3333, 0.0, 0.4483], ["C", 0.1667, 0.1667, 0.4483], ["C", 0.3333, 0.5, 0.4483], ["C", 0.5, 0.8333, 0.4483], ["C", 0.5, 0.3333, 0.4483], ["C", 0.6667, 0.6667, 0.4483], ["C", 0.8333, 0.0, 0.4483], ["C", 0.6667, 0.1667, 0.4483], ["C", 0.8333, 0.5, 0.4483], ["C", 0.0, 0.8333, 0.4483], ["C", 0.0, 0.3333, 0.4483], ["Si", 0.1667, 0.6667, 0.4094], ["Si", 0.3333, 0.0, 0.4094], ["Si", 0.1667, 0.1667, 0.4094], ["Si", 0.3333, 0.5, 0.4094], ["Si", 0.5, 0.8333, 0.4094], ["Si", 0.5, 0.3333, 0.4094], ["Si", 0.6667, 0.6667, 0.4094], ["Si", 0.8333, 0.0, 0.4094], ["Si", 0.6667, 0.1667, 0.4094], ["Si", 0.8333, 0.5, 0.4094], ["Si", 0.0, 0.8333, 0.4094], ["Si", 0.0, 0.3333, 0.4094], ["C", 1.0, 0.5, 0.3965], ["C", 0.1667, 0.8333, 0.3965], ["C", 0.0, 0.0, 0.3965], ["C", 0.1667, 0.3333, 0.3965], ["C", 0.3333, 0.6667, 0.3965], ["C", 0.3333, 0.1667, 0.3965], ["C", 0.5, 0.5, 0.3965], ["C", 0.6667, 0.8333, 0.3965], ["C", 0.5, 1.0, 0.3965], ["C", 0.6667, 0.3333, 0.3965], ["C", 0.8333, 0.6667, 0.3965], ["C", 0.8333, 0.1667, 0.3965], ["Si", 1.0, 0.5, 0.3574], ["Si", 0.1667, 0.8333, 0.3574], ["Si", 0.0, 0.0, 0.3574], ["Si", 0.1667, 0.3333, 0.3574], ["Si", 0.3333, 0.6667, 0.3574], ["Si", 0.3333, 0.1667, 0.3574], ["Si", 0.5, 0.5, 0.3574], ["Si", 0.6667, 0.8333, 0.3574], ["Si", 0.5, 1.0, 0.3574], ["Si", 0.6667, 0.3333, 0.3574], ["Si", 0.8333, 0.6667, 0.3574], ["Si", 0.8333, 0.1667, 0.3574], ["C", 0.1667, 0.6667, 0.3444], ["C", 0.3333, 0.0, 0.3444], ["C", 0.1667, 0.1667, 0.3444], ["C", 0.3333, 0.5, 0.3444], ["C", 0.5, 0.8333, 0.3444], ["C", 0.5, 0.3333, 0.3444], ["C", 0.6667, 0.6667, 0.3444], ["C", 0.8333, 0.0, 0.3444], ["C", 0.6667, 0.1667, 0.3444], ["C", 0.8333, 0.5, 0.3444], ["C", 0.0, 0.8333, 0.3444], ["C", 0.0, 0.3333, 0.3444], ["H", 0.1667, 0.6667, 0.3224], ["H", 0.3333, 0.0, 0.3224], ["H", 0.1667, 0.1667, 0.3224], ["H", 0.3333, 0.5, 0.3224], ["H", 0.5, 0.8333, 0.3224], ["H", 0.5, 0.3333, 0.3224], ["H", 0.6667, 0.6667, 0.3224], ["H", 0.8333, 0.0, 0.3224], ["H", 0.6667, 0.1667, 0.3224], ["H", 0.8333, 0.5, 0.3224], ["H", 0.0, 0.8333, 0.3224], ["H", 0.0, 0.3333, 0.3224], ["Si", 0.9983, 0.4977, 0.9995], ["Si", 0.1681, 0.8364, 0.9993], ["Si", 0.9972, 0.9951, 0.0005], ["Si", 0.166, 0.334, 0.0002], ["Si", 0.3344, 0.6664, 0.9995], ["Si", 0.3368, 0.1656, 0.9996], ["Si", 0.4975, 0.4992, 0.0005], ["Si", 0.6644, 0.835, 1.0], ["Si", 0.4984, 0.9987, 0.9998], ["Si", 0.6692, 0.3372, 0.9997], ["Si", 0.8351, 0.6658, 0.0008], ["Si", 0.8373, 0.1676, 0.9999], ["C", 0.1665, 0.667, 0.0113], ["C", 0.3341, 0.9998, 0.0132], ["C", 0.1672, 0.1658, 0.0114], ["C", 0.3317, 0.4995, 0.0134], ["C", 0.4986, 0.8335, 0.0132], ["C", 0.5008, 0.3337, 0.0126], ["C", 0.6671, 0.6675, 0.012], ["C", 0.8329, 0.9995, 0.0128], ["C", 0.6675, 0.167, 0.0114], ["C", 0.8345, 0.5003, 0.0135], ["C", 0.0009, 0.832, 0.0135], ["C", 0.001, 0.3339, 0.0133], ["Si", 0.1665, 0.6667, 0.0512], ["Si", 0.3333, 0.9996, 0.0519], ["Si", 0.1668, 0.1665, 0.0514], ["Si", 0.3326, 0.4998, 0.052], ["Si", 0.4994, 0.8333, 0.0519], ["Si", 0.5001, 0.3332, 0.0517], ["Si", 0.6668, 0.6669, 0.0516], ["Si", 0.833, 0.9998, 0.0519], ["Si", 0.6667, 0.1666, 0.0514], ["Si", 0.8337, 0.5, 0.0521], ["Si", 0.0003, 0.8328, 0.0521], ["Si", 0.0002, 0.3336, 0.052], ["C", 0.1667, 0.5, 0.0648], ["C", 0.3333, 0.8333, 0.0648], ["C", 0.1667, 1.0, 0.0648], ["C", 0.3333, 0.3333, 0.0648], ["C", 0.5, 0.6667, 0.0648], ["C", 0.5, 0.1667, 0.0648], ["C", 0.6667, 0.5, 0.0648], ["C", 0.8333, 0.8333, 0.0648], ["C", 0.6667, 1.0, 0.0648], ["C", 0.8333, 0.3333, 0.0648], ["C", 0.0, 0.6667, 0.0648], ["C", 0.0, 0.1667, 0.0648], ["Si", 0.1667, 0.5, 0.1038], ["Si", 0.3333, 0.8333, 0.1038], ["Si", 0.1667, 1.0, 0.1038], ["Si", 0.3333, 0.3333, 0.1038], ["Si", 0.5, 0.6667, 0.1038], ["Si", 0.5, 0.1667, 0.1038], ["Si", 0.6667, 0.5, 0.1038], ["Si", 0.8333, 0.8333, 0.1038], ["Si", 0.6667, 1.0, 0.1038], ["Si", 0.8333, 0.3333, 0.1038], ["Si", 0.0, 0.6667, 0.1038], ["Si", 0.0, 0.1667, 0.1038], ["C", 0.1667, 0.6667, 0.1169], ["C", 0.3333, 0.0, 0.1169], ["C", 0.1667, 0.1667, 0.1169], ["C", 0.3333, 0.5, 0.1169], ["C", 0.5, 0.8333, 0.1169], ["C", 0.5, 0.3333, 0.1169], ["C", 0.6667, 0.6667, 0.1169], ["C", 0.8333, 0.0, 0.1169], ["C", 0.6667, 0.1667, 0.1169], ["C", 0.8333, 0.5, 0.1169], ["C", 0.0, 0.8333, 0.1169], ["C", 0.0, 0.3333, 0.1169], ["Si", 0.1667, 0.6667, 0.1558], ["Si", 0.3333, 0.0, 0.1558], ["Si", 0.1667, 0.1667, 0.1558], ["Si", 0.3333, 0.5, 0.1558], ["Si", 0.5, 0.8333, 0.1558], ["Si", 0.5, 0.3333, 0.1558], ["Si", 0.6667, 0.6667, 0.1558], ["Si", 0.8333, 0.0, 0.1558], ["Si", 0.6667, 0.1667, 0.1558], ["Si", 0.8333, 0.5, 0.1558], ["Si", 0.0, 0.8333, 0.1558], ["Si", 0.0, 0.3333, 0.1558], ["C", 1.0, 0.5, 0.1686], ["C", 0.1667, 0.8333, 0.1686], ["C", 0.0, 0.0, 0.1686], ["C", 0.1667, 0.3333, 0.1686], ["C", 0.3333, 0.6667, 0.1686], ["C", 0.3333, 0.1667, 0.1686], ["C", 0.5, 0.5, 0.1686], ["C", 0.6667, 0.8333, 0.1686], ["C", 0.5, 1.0, 0.1686], ["C", 0.6667, 0.3333, 0.1686], ["C", 0.8333, 0.6667, 0.1686], ["C", 0.8333, 0.1667, 0.1686], ["Si", 1.0, 0.5, 0.2077], ["Si", 0.1667, 0.8333, 0.2077], ["Si", 0.0, 0.0, 0.2077], ["Si", 0.1667, 0.3333, 0.2077], ["Si", 0.3333, 0.6667, 0.2077], ["Si", 0.3333, 0.1667, 0.2077], ["Si", 0.5, 0.5, 0.2077], ["Si", 0.6667, 0.8333, 0.2077], ["Si", 0.5, 1.0, 0.2077], ["Si", 0.6667, 0.3333, 0.2077], ["Si", 0.8333, 0.6667, 0.2077], ["Si", 0.8333, 0.1667, 0.2077], ["C", 0.1667, 0.6667, 0.2207], ["C", 0.3333, 0.0, 0.2207], ["C", 0.1667, 0.1667, 0.2207], ["C", 0.3333, 0.5, 0.2207], ["C", 0.5, 0.8333, 0.2207], ["C", 0.5, 0.3333, 0.2207], ["C", 0.6667, 0.6667, 0.2207], ["C", 0.8333, 0.0, 0.2207], ["C", 0.6667, 0.1667, 0.2207], ["C", 0.8333, 0.5, 0.2207], ["C", 0.0, 0.8333, 0.2207], ["C", 0.0, 0.3333, 0.2207], ["H", 0.1667, 0.6667, 0.2428], ["H", 0.3333, 0.0, 0.2428], ["H", 0.1667, 0.1667, 0.2428], ["H", 0.3333, 0.5, 0.2428], ["H", 0.5, 0.8333, 0.2428], ["H", 0.5, 0.3333, 0.2428], ["H", 0.6667, 0.6667, 0.2428], ["H", 0.8333, 0.0, 0.2428], ["H", 0.6667, 0.1667, 0.2428], ["H", 0.8333, 0.5, 0.2428], ["H", 0.0, 0.8333, 0.2428], ["H", 0.0, 0.3333, 0.2428], ["O", 0.5031, 0.1605, 0.7104], ["O", 0.1634, 0.9855, 0.9213], ["O", 0.6854, 0.1654, 0.6558], ["Nb", 0.991, 0.6531, 0.622], ["O", 0.9578, 0.1461, 0.7158], ["O", 0.8452, 0.6628, 0.5985], ["O", 0.1359, 0.6464, 0.646], ["O", 0.1698, 0.8552, 0.9653], ["O", 0.6427, 0.2222, 0.763], ["O", 0.6838, 0.0051, 0.6981], ["O", 0.6603, 0.36, 0.8657], ["Nb", 0.0029, 0.1493, 0.6211], ["O", 0.4924, 0.8111, 0.6487], ["O", 0.4383, 0.355, 0.7882], ["Nb", 0.1251, 0.754, 0.856], ["O", 0.862, 0.3457, 0.9201], ["Nb", 0.7308, 0.5494, 0.6584], ["Nb", 0.8154, 0.3842, 0.8429], ["O", 0.3416, 0.194, 0.599], ["O", 0.763, 0.1942, 0.8617], ["O", 0.915, 0.7154, 0.654], ["O", 0.2442, 0.0984, 0.8104], ["Nb", 0.9891, 0.2869, 0.9366], ["O", 0.653, 0.9629, 0.914], ["O", 0.8951, 0.0908, 0.6537], ["Nb", 0.5098, 0.6971, 0.624], ["O", 0.1616, 0.3197, 0.599], ["O", 0.4415, 0.4258, 0.8684], ["O", 0.6852, 0.4687, 0.6945], ["Nb", 0.3443, 0.4927, 0.9402], ["O", 0.9825, 0.481, 0.9656], ["O", 0.9879, 0.9618, 0.7549], ["Nb", 0.9111, 0.1638, 0.8366], ["O", 0.6817, 0.4866, 0.9162], ["O", 0.3512, 0.1558, 0.966], ["Nd", 0.4527, 0.9388, 0.6824], ["O", 0.3765, 0.8872, 0.9196], ["O", 0.8189, 0.2607, 0.8099], ["Nb", 0.2354, 0.2685, 0.7982], ["O", 0.6701, 0.4591, 0.7515], ["Nb", 0.3442, 0.03, 0.9365], ["O", 0.0673, 0.894, 0.8696], ["O", 0.8801, 0.8589, 0.9144], ["O", 0.4566, 0.6658, 0.9187], ["O", 0.3985, 0.0469, 0.6477], ["O", 0.138, 0.8082, 0.5998], ["Nb", 0.3506, 0.0022, 0.8166], ["O", 0.5374, 0.1829, 0.811], ["O", 0.8643, 0.1707, 0.599], ["O", 0.3548, 0.6698, 0.5987], ["O", 0.2434, 0.684, 0.8671], ["O", 0.8103, 0.4625, 0.6384], ["Nb", 0.8306, 0.4843, 0.9392], ["O", 0.6864, 0.3591, 0.9661], ["O", 0.9841, 0.9682, 0.9671], ["Nb", 0.5281, 0.3631, 0.8927], ["O", 0.7698, 0.0526, 0.7664], ["O", 0.9962, 0.5084, 0.5984], ["O", 0.7045, 0.0068, 0.8236], ["O", 0.3372, 0.5016, 0.6439], ["Nb", 0.2058, 0.5461, 0.6658], ["Nb", 0.5195, 0.8457, 0.9389], ["Nb", 0.8438, 0.1633, 0.6863], ["O", 0.1695, 0.8052, 0.8196], ["O", 0.1619, 0.2736, 0.7632], ["O", 0.3773, 0.9819, 0.8531], ["O", 0.1806, 0.205, 0.6429], ["O", 0.7567, 0.4667, 0.8123], ["O", 0.3466, 0.6647, 0.9656], ["Nb", 0.3576, 0.3341, 0.6262], ["O", 0.1646, 0.3448, 0.9656], ["Nb", 0.6177, 0.3645, 0.785], ["O", 0.4798, 0.4954, 0.5988], ["Nb", 0.5641, 0.1699, 0.629], ["O", 0.5143, 0.338, 0.6444], ["O", 0.649, 0.8427, 0.9664], ["Nb", 0.6582, 0.0842, 0.7916], ["O", 0.2534, 0.4022, 0.8223], ["O", 0.3738, 0.3714, 0.9183], ["O", 0.8614, 0.1763, 0.9663], ["O", 0.0679, 0.1812, 0.8623], ["Nb", 0.6603, 0.323, 0.7208], ["Nb", 0.9921, 0.8347, 0.9413], ["O", 0.6476, 0.3115, 0.5981], ["O", 0.523, 0.0231, 0.6004], ["Nb", 0.9767, 0.9968, 0.885], ["O", 0.4563, 0.9335, 0.7944], ["O", 0.9774, 0.6632, 0.9237], ["O", 0.8159, 0.9494, 0.8651], ["O", 0.9883, 0.1477, 0.9146], ["O", 0.813, 0.3024, 0.7096], ["O", 0.9974, 0.004, 0.5991], ["O", 0.9474, 0.5809, 0.8555], ["O", 0.0463, 0.3732, 0.6749], ["O", 0.2964, 0.6764, 0.6932], ["O", 0.0012, 0.1449, 0.8051], ["Nd", 0.5835, 0.9739, 0.8704], ["Nd", 0.2283, 0.4466, 0.8691], ["O", 0.4785, 0.4962, 0.9671], ["O", 0.6256, 0.6363, 0.6453], ["O", 0.4556, 0.17, 0.9089], ["O", 0.485, 0.9869, 0.9654], ["O", 0.1626, 0.444, 0.9187], ["Nb", 0.9693, 0.1113, 0.7536], ["O", 0.6574, 0.8223, 0.5988], ["O", 0.8501, 0.6644, 0.9666], ["O", 0.0027, 0.3724, 0.8457]]}, "definitions": "The barrier for holes is the channel's valence edge less the insulator's, and that for electrons is the insulator's conduction edge less the channel's. By our own rule, the glass's valence edge passes over one filled level for every 20 anions, which in oxides usually puts it 0.2 to 0.7 eV under the highest, and with nitrogen can put it further. Its conduction edge passes over up to as many empty levels that are spread over fewer than ten atoms.", "run_times": ["r²SCAN and HSE06 on the channel's crystal in our DFT code (8 atoms): 8 s on 16 vCPUs (Intel Xeon).", "melt, quench and vibrations of the glass with PET-MAD, 6 runs (102 atoms): 1,834 to 2,018 s each on 4 vCPUs (AMD EPYC).", "r²SCAN relaxation of the glass in our DFT code, 6 runs (102 atoms): 202 to 1,557 s each on 16 vCPUs (AMD EPYC, Intel Xeon).", "levels of the glass in our DFT code, once with HSE06 and twice with dielectric-dependent PBE0, 6 runs (102 atoms): 469 to 1,595 s each on 16 vCPUs (AMD EPYC, Intel Xeon).", "melt and quench of the insulator on the channel with PET-MAD, 10 runs (275 atoms): 1,355 to 1,868 s each on 16 vCPUs (AMD EPYC).", "r²SCAN relaxation of the stack in our DFT code, 10 runs (371 atoms): 282 to 1,020 s each on 16 vCPUs (AMD EPYC, Intel Xeon)."]}